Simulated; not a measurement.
{"formula": "Hf3Ru3SiP2", "space_group": "P-62m", "property": "optical response and colour of a metal", "method": {"name": "r²SCAN", "program": "dft", "known_error": "In our tests on 21 metals, its reflectance near 633 nm missed the measured one by 4 percentage points in the median, but by 19 to 28 in copper, TiN and AuAl₂, and in an earlier test by 38 in VN."}, "notes": ["The spectrum is that of independent particles, without local fields or spin–orbit coupling. The free electrons' damping isn't calculated, but taken as 0.1 eV. The transitions between bands are smeared by 0.1 eV, and their lifetimes, which would smooth peaks and dips, are left out.", "A reflectance is a flat surface's at normal incidence, and the colour is that of its mirror reflection in daylight. They and ε are means over polarisations. The film is free-standing and has that mean ε, and the sunlight is AM1.5G. The sphere is far smaller than the wavelength, and a value for a range is a mean over photon energy. The dip is the lowest clear local minimum from 390 to 750 nm, and its place is only rough.", "The lowest plasmon is taken as the first energy at which ε₁ rises through zero with an ε₂ under 2, or under 5 if that zero is sharp. The strongest peak of energy loss can lie far higher. Over 8 eV ε₁ often grazes zero, so the plasmon can be many eV wide, and another zero could have counted. Its energy hasn't been tested against measurement."], "structure": {"cell": {"a": 6.437, "c": 3.779}, "sites": [["Hf", "3f", 0.4235, 0, 0], ["Ru", "3g", 0.752, 0, 0.5], ["Si", "1a", 0, 0, 0], ["P", "2d", "1/3", "2/3", 0.5]], "relaxed_in": "r²SCAN", "starting_structure": "a calculated one, made by putting other elements into a structure from the Materials Project or the Crystallography Open Database and relaxing it with the learned potential PET-OMat"}, "values": {"unscreened_plasma_energy_of_free_electrons_eV": 3.55, "least_unscreened_plasma_energy_over_polarisations_eV": 2.58, "polarisation_of_plasmon_and_onset": "along c", "lowest_plasmon_eV": 21.38, "interband_onset_eV": null, "reflectance_percent": {"450 nm": 50, "550 nm": 54, "633 nm": 50, "650 nm": 50}, "permittivity_at_633_nm": {"ε1": 17, "ε2": 19}, "dip_in_reflectance": {"wavelength_nm": 740, "reflectance_percent": 47}, "interband_ε2": {"0.5 eV": 32, "0.75 eV": 23, "1 eV": 16, "1.25 eV": 20, "1.5 eV": 21, "2 eV": 20, "3 eV": 19, "5 eV": 11}, "colour_CIELAB": {"L*": 78, "a*": -3, "b*": 3, "C*": 4}, "sunlight_absorbed_by_an_opaque_piece_percent": 48, "daylight_through_a_10_nm_film_percent": 18, "width_of_hyperbolic_range_eV": 0.0, "absorption_of_a_small_sphere_in_water_um2_per_um3": {"400 to 700 nm": 9.9, "700 to 1350 nm": 4.5}, "mean_interband_ε2_from_800_to_2500_nm": 22}, "ground_state": {"method": "r²SCAN", "program": "dft", "energy_above_hull_meV_per_atom": 0, "magnetic_order": "none"}, "notes_on_the_results": {"notes": ["The free electrons' plasma energy is 3.55 eV (2.6 across c and 4.9 along c). The plasmon is given for light polarised along c, where the crystal conducts best. That polarisation's ε₁ first rises through zero at 1.13 eV, but with an ε₂ of 12 that is too damped to count as a plasmon. The lowest zero that is sharp, or has little loss, is the plasmon at 21.38 eV.", "Up to 8 eV, the mean ε₂ of the transitions between bands has local peaks of 36 at 0.6 eV, 23 at 1.4 eV and 26 at 2.2 eV. For light polarised along c, the ε₂ of the transitions between bands is already over 1 at 0.3 eV, the lowest energy that is looked at, so no onset is given. A clear window, in which it stays under 1 just above the plasmon, is looked for only where the plasmon lies under 5 eV.", "At 633 nm, depending on the polarisation, it reflects 50% across c and 52% along c, a contrast of 3 points by the unrounded values.", "The absorption of a small sphere of it in water has no strong, clear peak between 0.5 and 5 eV, but rises to 45 μm² per μm³ by 5 eV. The sphere's plasmon needs ε₁ near −3.5 and a small ε₂.", "From 3.72 eV to 5.56 eV, ε₁ is negative for one polarisation and positive for another, and that is the widest of several such stretches. But to count as hyperbolic it has to be larger in size than ε₂ in both, and no such range is 0.05 eV wide. Within that stretch it comes nearest at 4.16 eV, where ε is −2.5 + 14i across c and 2.6 + 11i along c."]}, "run_times": {"this_property": ["r²SCAN single point with independent-particle optics (9 atoms, 588 k-points, 143 bands, k·p interpolation between the k-points): 99 s on 4 vCPUs (AMD EPYC)."]}}